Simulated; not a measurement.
{"formula": "AgGeS2", "space_group": "Pmn2_1", "property": "relaxed structure and formation energy", "method": {"name": "r²SCAN", "program": "dft", "known_error": "On compounds other than oxides and halides in our tests, it missed measured formation enthalpies by 0.06 eV per atom and volumes by 1.6% on average. Its competing phases and elements may have used any of our builds. Put on one zero, their energies agreed within 0.13 meV per atom in nine of ten, but about one magnetic run in fifty ended in another state."}, "notes": ["A learned potential took the relaxation's first steps, and DFT finished it. No distortion of lower symmetry was looked for, except any that an order of spins or orbitals brings, so the crystal may be unstable against one.", "The hull is built from a list of measured and predicted phases of these elements, in the same method. Most of those were relaxed by a learned potential and then loosely by DFT, which in a few left the potential's cell as it was.", "In our tests the cohesive energies of 22 transition metals missed by 0.4 eV per atom on average, and a compound carries its elements' errors in proportion.", "The states at the Fermi level are averaged over about 0.1 eV.", "A label such as S1 counts that element's sites, in the structure's order.", "The formation energy is relative to fcc Ag, diamond Ge and orthorhombic S₈.", "Our list of phases has no other structure of this formula, so none was compared."], "structure": {"cell": {"a": 4.599, "b": 7.827, "c": 4.834}, "sites": [["Ag", "2a", 0, 0.1326, 0], ["Ge", "2a", 0, 0.6204, 0.0307], ["S", "2a", 0, 0.392, 0.3576], ["S", "2a", 0, 0.8546, 0.2871]], "relaxed_in": "r²SCAN", "before_relaxation": {"source": "a calculated one from the Alexandria database", "space_group": "Pmn2_1", "cell": {"a": 4.563, "b": 7.859, "c": 5.052}, "sites": [["Ag", "2a", 0, 0.1395, 0], ["Ge", "2a", 0, 0.6243, 0.0318], ["S", "2a", 0, 0.3924, 0.3499], ["S", "2a", 0, 0.8599, 0.2784]]}}, "values": {"formation_energy_eV_per_atom": -0.197, "energy_above_hull_meV_per_atom": 104, "cohesive_energy_eV_per_atom": 3.36, "band_gap_eV": 0.0, "states_at_fermi_level_per_eV_per_atom": 0.21, "unenhanced_sommerfeld_coefficient_mJ_per_K2_per_mol_of_atoms": 0.49, "density_g_per_cm3": 4.67, "volume_Å3_per_atom": 21.75, "magnetic_order": "none", "dimensions_of_bonding": 3, "is_polar": true, "nearest_neighbours_Å": {"Ge–S": 2.21, "Ag–S": 2.52}, "neighbours": {"Ag": "4 S (2 at 2.52, 1 at 2.58 and 1 at 2.67 Å) [AgS₄ tetrahedron, angles 104 to 132°]", "Ge": "4 S (1 at 2.21, 1 at 2.39 and 2 at 2.45 Å) [GeS₄, with angles of 101, 103, 104 and 140°]", "S1": "3 Ge (1 at 2.39 and 2 at 2.45 Å) and 1 Ag at 2.67 Å", "S2": "1 Ge at 2.21 Å and 3 Ag (2 at 2.52 and 1 at 2.58 Å)"}, "shortest_distances_of_other_pairs_Å": {"Ag–Ge": 3.76, "Ge–Ge": 3.83, "Ag–Ag": 3.93}, "lowest_mixture_of_other_formulas": [{"formula": "GeS2", "space_group": "P2_1/c", "share_of_atoms": 0.75, "formation_energy_eV_per_atom": -0.402, "structure_is_from": "the Materials Project"}, {"formula": "Ag", "share_of_atoms": 0.25}], "energy_above_that_mixture_meV_per_atom": 104}, "notes_on_the_results": {"notes": ["Through its 4 S, Ag shares corners with 6 Ag (Ag–S–Ag 101 to 132°) and 6 Ge. Through its 4 S, Ge shares corners with 6 Ag and 6 Ge (Ge–S–Ge 105 to 140°).", "No lower state came from starting with parallel spins."]}, "run_times": {"relaxation_and_ground_state": ["The learned potential PET-MAD, first guess at the structure, which DFT may not use (8 atoms): 10 s on 4 vCPUs (Intel Xeon).", "r²SCAN single point, 5 runs (8 atoms): from 11 s (192 k-points, light settings) to 23 s (480 k-points) on 4 vCPUs (AMD EPYC), summing to 86 s.", "r²SCAN relaxation (8 atoms, 216 k-points, 5 steps): 16 s on 16 vCPUs (AMD EPYC).", "r²SCAN single point with band energies (8 atoms, 240 k-points, bands at 238 k-points): 12 s on 16 vCPUs (AMD EPYC).", "Together these used 14 vCPU-minutes."]}}